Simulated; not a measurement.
{"formula": "CdSe", "space_group": "P6_3mc", "property": "relaxed structure and ground state", "method": {"name": "r²SCANh", "program": "dft", "in_general": "The crystal is relaxed with density functional theory in a plane-wave PAW code, using r²SCANh, a hybrid of r²SCAN with a tenth of exact exchange, with spin. DFT starts from a learned potential's guess (PET-MAD or PET-OMat) where that lies near the starting structure, and from the starting structure too where the guess goes far. A few collinear magnetic orders are tried wherever a moment survives, and the relaxation keeps the starting symmetry unless such an order lowers it. All this is at 0 K, for perfectly ordered crystals, without zero-point energy, spin–orbit coupling, a Hubbard U or long-range dispersion forces. Here r²SCAN relaxes each crystal first and searches its magnetic orders. r²SCANh then relaxes it again on a coarser k-mesh, and its energy is corrected to the usual mesh by the change that r²SCAN shows between the two. That leaves an error of about 2 meV per atom in an insulator, and up to 20 in a metal. Where both functionals give a crystal no moments and a gap of over 0.15 eV, and r²SCAN shows that the coarser mesh displaces its structure, that is corrected in the same way."}, "structure": {"cell": {"a": 4.335, "c": 7.062}, "sites": [["Cd", "2b", "1/3", "2/3", 0], ["Se", "2b", "1/3", "2/3", 0.3761]], "relaxed_in": "r²SCANh", "starting_structure": "a measured one from the Crystallography Open Database", "before_relaxation": {"space_group": "P6_3mc", "cell": {"a": 4.299, "c": 7.01}, "sites": [["Cd", "2b", "1/3", "2/3", 0], ["Se", "2b", "1/3", "2/3", 0.3768]]}}, "values": {"volume_Å3_per_atom": 28.73, "density_g_per_cm3": 5.53, "formation_energy_eV_per_atom": -0.808, "band_gap_eV": 1.64, "least_direct_gap_eV": 1.64, "magnetic_order": "none"}, "measured": ["Measured at an unlisted temperature: a = 4.299 Å and c = 7.010 Å (Freeman et al., Acta Crystallographica A, 1977; COD 9016056). The relaxed volume is 2.4% larger. In the measured cell, the relaxed fractional coordinates put every atom within 0.01 Å of its measured place."], "notes_on_the_results": {"notes": ["Relaxed CdSe: space group P6_3mc, 4 atoms in the primitive cell, 28.73 Å³ per atom, 5.53 g/cm³", "Neighbours: Cd has 4 Se (3 at 2.65 and 1 at 2.66 Å) [CdSe₄ tetrahedron]. Se has 4 Cd (3 at 2.65 and 1 at 2.66 Å).", "Formation energy: −0.808 eV per atom, from hcp Cd (space group P6_3/mmc) and trigonal Se (space group P3_121).", "Magnetism: no moments.", "r²SCAN had relaxed the crystal to 28.88 Å³ per atom.", "Band gap (r²SCANh): 1.64 eV, direct, at Γ. On this structure r²SCAN's gap is 1.12 eV, and direct."]}, "run_times": {"this_calculation": ["r²SCAN single point, 4 runs (4 atoms): from 2 s (75 k-points) to 11 s (108 k-points, spin-polarised) on 4 vCPUs (Intel Xeon), summing to 25 s.", "r²SCAN relaxation (4 atoms, 108 k-points, 3 steps): 9 s on 4 vCPUs (Intel Xeon).", "r²SCANh relaxation (4 atoms, 75 k-points, 4 steps): 83 s on 16 vCPUs (Intel Xeon).", "r²SCAN single point with band energies, 2 runs (4 atoms, 108 k-points): 3 s (bands at 3 k-points) and 6 s (bands at 64 k-points) on 4 vCPUs (Intel Xeon).", "r²SCANh single point (4 atoms, 144 k-points): 11 s on 16 vCPUs (Intel Xeon).", "Together these used 28 vCPU-minutes."]}}